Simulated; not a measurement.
{"film": "amorphous In–Ga oxide (In:Ga = 2:1)", "defect": "one added H", "method": "Plane-wave PAW DFT in VASP 6.6.1, with the potentials In_d, Ga_d_GW, Zn, O and H, at 450 eV, in a periodic amorphous cell of about 72 metal atoms, made self-consistent at the one k-point (¼, ¼, ¼). Each run begins with a rough one in PBEsol, which in a charged cell gives a BRMIX warning, as it starts from neutral atoms. Every run is a single point at a structure that r²SCAN relaxed in our DFT code, in a cell that a learned potential had quenched. A defect's structure is a minimum from a search about one site. It needn't be the lowest there, nor its charge the stable one. The cell has one defect for about 100 O, and a uniform background cancels any charge. Its O are matched to the perfect film's by the least movement, which also names any vacant site, and a distance from the defect is from the nearest of that site and its H. r²SCAN and LAK are meta-GGAs, and HSE06 is a screened hybrid. A quadrupole coupling, as NMR sees it, is C_Q = eQV_zz/h, where V_zz is the largest principal value in size of the electric field gradient at the nucleus, with the atoms at rest and no spin. η is that tensor's asymmetry, from 0 to 1, and near 1 the sign of C_Q means little. Q is 2.85783 for ²H, −25.58 for ¹⁷O, 772 for ¹¹⁵In, 107 for ⁷¹Ga and 122 for ⁶⁷Zn, in mb (Pyykkö, Mol. Phys. 116, 1328, 2018), the last good to 8%. The cores are frozen, so their polarisation is left out. The atoms described are any H, any hydroxyl's O, the nearest metal to any H on metal and, where electrons are trapped, the nearby metal or pair of metals whose spheres gain most s electrons in r²SCAN. Beside an H, those must also match the metals that hold the electrons in our DFT code. If that leaves no O or no metal, the most changed one is added, which is that within 4 Å whose 1s level the defect moves most, up or down. In, Ga and Zn count as bonded to O within 2.65, 2.35 and 2.5 Å, and to H within 2.45, 2.2 and 2.25, and H to O within 1.3.", "film's_making": "The film is modelled by 8 cubic, periodic and stoichiometric cells of 180 atoms, with no surface and no hydrogen of their own. A learned potential cooled each from a melt, at 10 K/ps from 1,900 to 700 K, at no pressure. r²SCAN relaxed the cells to zero pressure, though a cube keeps a shear stress of about 1 GPa, and aged them: it put a vacancy (neutral, and +2) or a proton at each O, or a hydride beside each metal atom, relaxed, undid that and relaxed again, and kept any form that was over 0.04 eV lower with no O–O or metal–metal bond. A wider search can still find lower ones. A sputtered or ALD film isn't made so, and its structure may differ.", "known_errors": "Against PySCF's r²SCAN with all electrons in 11 small molecules, the gradients at In, Ga and Zn were on average 10 to 12% too small with the usual potentials, and 2 to 4% with semicore ones, which free the next s and p shells. With either they were about 4% too small at O, and 3% too large at H. In four cells of amorphous InGaZnO₄, semicore potentials raised In's by 10%, Ga's by 9% and Zn's by 4%. No value here is corrected for that. In five defects' cells with the usual potentials, a cutoff of 600 eV or four k-points moved an element's in r²SCAN by under 1% on average. No larger cell was tried, and no second code has repeated a film.", "lab_check": "Against seven measured couplings of Zn, Ga and O in crystalline oxides and hydroxides, r²SCAN's median miss was 20%, which misses our bar of 15%, LAK's 20% and HSE06's 18%. r²SCAN's were 20 to 26% too small at three Ga, 43% at the one Zn, and up to 17% too large at three O. With semicore potentials, which we tried afterwards, its median miss was 18%. We found none at In or H, or in a film.", "series": "Quadrupole couplings: added H atoms in amorphous In–Ga oxide (In:Ga = 2:1)", "cell": {"name": "cell 1, site 134", "atoms_with_no_defect": "In48 Ga24 O108", "side_Å": 13.25, "film's_density_g/cm³": 6.44}, "charge": "+1", "hydrogen_is": "a hydroxyl", "atoms_within_4_Å_of_the_defect_or_described_below,_by_their_numbers_in_this_cell,_xyz_in_Å": "H 180: 0.00 0.00 0.00; O 170: -0.64 -0.74 -0.09; O 134: 0.65 1.48 -0.81; Ga 64: 0.35 -2.33 0.29; In 44: -1.05 0.90 -1.96; O 81: -1.89 1.54 -0.10; Ga 65: -0.07 2.47 0.64; Ga 51: -2.47 -0.11 0.67; O 145: 1.17 0.22 2.40; O 120: 2.05 -1.60 0.88; In 0: 2.58 0.65 0.91; O 85: 0.97 -0.09 -3.00; O 144: 1.82 2.64 1.25; O 109: -0.80 2.44 2.32; O 89: 1.40 -2.91 -1.30; O 83: 0.11 -2.60 2.33; O 147: -1.17 -3.30 0.09; O 119: -2.55 -0.60 2.43; Ga 63: 1.58 -1.51 2.87; In 47: 2.13 1.68 -2.41; O 99: -3.40 -1.30 -0.47; O 130: 3.45 0.90 -0.97; Ga 68: 1.72 -1.76 -2.81; O 91: -1.69 -0.13 -3.59", "about_this_form": ["A wider search in r²SCAN has since found a lower form at this site and charge.", "The film doesn't go back once this defect is undone, so its changes include a lasting rearrangement."], "nuclei": [{"nucleus": "²H of atom 180", "is": "a hydroxyl's H", "neighbours_(and_how_many_O_each_metal_has)": "nearest O at 0.978 and 1.81 Å; its O has Ga at 1.91 Å (5 O), Ga at 2.08 Å (5 O), In at 2.52 Å (6 O)", "C_Q_MHz": {"r²SCAN": 0.248, "LAK": 0.247, "HSE06": 0.25}, "η": {"r²SCAN": 0.1, "LAK": 0.11, "HSE06": 0.1}}, {"nucleus": "¹⁷O of atom 170", "is": "a hydroxyl's O", "neighbours_(and_how_many_O_each_metal_has)": "Ga at 1.91 Å (5 O), Ga at 2.08 Å (5 O), In at 2.52 Å (6 O); H at 0.978 Å", "from_the_defect_Å": 0.98, "in_the_perfect_film": "Ga at 1.81 Å (4 O), Ga at 2.00 Å (5 O), In at 2.19 Å (6 O)", "moved_from_there_Å": 0.66, "in_the_perfect_film_in_r²SCAN": {"C_Q_MHz": -3.85, "η": 0.92}, "C_Q_MHz": {"r²SCAN": -4.76, "LAK": -5.05, "HSE06": -4.78}, "η": {"r²SCAN": 0.92, "LAK": 0.79, "HSE06": 0.97}}, {"nucleus": "¹¹⁵In of atom 44", "is": "the most changed metal within 4 Å", "neighbours": "O at 2.03, 2.12, 2.14, 2.14, 2.48 and 2.52 Å; nearest metal Ga at 3.16 Å", "from_the_defect_Å": 2.4, "in_the_perfect_film": "O at 2.06, 2.14, 2.17, 2.18, 2.19 and 2.37 Å; nearest metal Ga at 3.05 Å", "moved_from_there_Å": 0.23, "in_the_perfect_film_in_r²SCAN": {"C_Q_MHz": -242, "η": 0.76}, "C_Q_MHz": {"r²SCAN": -333, "LAK": -329, "HSE06": -354}, "η": {"r²SCAN": 0.3, "LAK": 0.3, "HSE06": 0.3}}], "other_atoms_within_4_Å": {"columns": "the atom (and its neighbours), its distance from the defect in Å, C_Q in MHz in the perfect film in r²SCAN, the same here in r²SCAN, LAK and HSE06, and η here in r²SCAN", "rows": ["O 134 (In2Ga, was In3Ga) 1.81 -3.09 -3.21 -3.09 -3.30 0.55", "Ga 64 (5 O, was 4 O) 2.37 19.8 -27.1 -27.4 -28.2 0.30", "O 81 (In2Ga2) 2.44 -2.20 1.69 1.66 1.73 0.93", "Ga 65 (5 O) 2.55 -24.9 -24.2 -24.5 -25.1 0.19", "Ga 51 (5 O) 2.56 13.1 -17.2 -17.3 -18.0 0.87", "O 145 (In2Ga) 2.67 4.06 4.11 3.74 4.37 0.16", "O 120 (In2Ga2) 2.75 -2.07 -2.06 -2.00 -2.16 0.38", "In 0 (5 O, was 6 O) 2.81 -263 -254 -253 -269 0.46", "O 85 (In3Ga) 3.15 -3.46 -3.35 -3.20 -3.46 0.87", "O 144 (In2Ga) 3.44 3.86 3.89 3.60 4.06 0.67", "O 109 (In2Ga) 3.46 5.37 5.25 4.87 5.52 0.67", "O 89 (In2Ga2) 3.48 2.35 2.39 2.37 2.38 0.72", "O 83 (In2Ga2, was In3Ga) 3.49 3.04 -1.79 -1.71 -1.89 0.24", "O 147 (InGa2, was In2Ga2) 3.50 4.22 -3.18 -2.98 -3.38 0.85", "O 119 (In2Ga) 3.57 5.23 4.95 4.60 5.18 0.25", "Ga 63 (5 O) 3.61 24.3 -12.9 -13.2 -13.5 0.96", "In 47 (6 O) 3.63 205 194 191 205 0.69", "O 99 (In2Ga) 3.67 5.13 5.55 5.12 5.83 0.19", "O 130 (In3) 3.70 4.34 4.37 3.98 4.68 0.41", "Ga 68 (4 O) 3.73 15.3 12.4 12.4 12.8 0.91", "O 91 (In3) 3.97 -2.99 -3.66 -3.45 -3.83 0.78"]}, "run_times": ["r²SCAN ground state, with core levels and field gradients, in VASP, 2 runs (180 to 181 atoms): 968 to 1,201 s each on 16 vCPUs (AMD EPYC).", "LAK ground state, with core levels and field gradients, in VASP (181 atoms): 611 s on 16 vCPUs (AMD EPYC).", "HSE06 ground state, with core levels and field gradients, in VASP (181 atoms): 2,731 s on 16 vCPUs (AMD EPYC)."]}